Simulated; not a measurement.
{"material": "amorphous SiO₂/largely crystalline HfO₂ with an oxide layer of 75% Sr and 25% Nb", "family": "dipole layers between amorphous silica and largely crystalline hafnia", "design": {"dopant": "Nb", "codopant": "Sr", "share": 75}, "added_cations_1e14_per_cm2": {"Nb": 1.81, "Sr": 5.44}, "method": "Learned potentials made this structure. NEP89 quenched the two films, and PET-MAD relaxed them, and then, with every mass set to 25 u, melted the middle of the stack at 5000 K, held it at 3200 K for 4.5 ps, cooled it to 1400 K in 9 ps and then to 100 K, and relaxed it. r²SCAN at 500 eV (PAW, Γ point, dipole correction) then relaxed it for up to 12 steps, towards 0.12 eV/Å. Atoms tagged 0 stayed where the potentials put them, and those tagged 2 moved as one body. The undoped stacks' and crystalline oxides' values were calculated beforehand in the DFT code, with the same PAW files. A threshold shift is the vacuum step of a blank, which is the same stack with a layer of HfO₂, less this stack's.", "check_against_measurements": "This method missed its check: for six elements, differences between mean shifts were 0.32 V off, where 0.25 was allowed and predicting no change gives 0.44. That supports a large change's direction, and not its size. The other quantities are unchecked. No measured shift was compared for Nb. Measured with Sr alone, in other stacks: the most negative of five caps of unknown dose (Kirsch et al., Applied Physics Letters, 2008), whose shifts were 0.25 to 0.6 V in size (Sivasubramani et al., VLSI Symposium 2007).", "limits": "There is no silicon channel, gate metal or fixed charge, and the layer was put at the interface by hand. The potentials have no explicit long-range electrostatics. PET-MAD's energies favour large dipoles more than r²SCAN's do, so it probably exaggerates differences between layers. The slab's free faces can set its gap. The melt's height is fixed by an assumed volume for each oxide, which the added thickness mostly repeats.", "note": "This is one small glass. Its step scatters from glass to glass by 0.6 to 1.2 V, depending on the layer, so only the mean of many is a prediction. A state's shares are as the DFT code divides it among the atoms, and another division would give other shares.", "zero_of_the_shifts": "The blank only adds HfO₂ to HfO₂, which should shift nothing, yet its vacuum step lies 0.26 ± 0.05 V from that of the stack with no layer, for an unknown cause. So the zero of these shifts is unsure by about that much, and those from the blank were mostly more negative than the measured ones.", "threshold_shift_of_all_cells_V": {"mean": -0.974, "standard_error": 0.083, "cells": 128, "mean_from_the_stack_with_no_layer": -0.709}, "r2SCAN": {"vacuum_step_hafnia_less_silica_eV": -0.494, "slab_gap_eV": 4.225, "highest_filled_state_shares": {"O": 0.94, "Si": 0.0, "Hf": 0.06, "Nb": 0.0, "Sr": 0.0}, "lowest_empty_state_shares": {"O": 0.39, "Si": 0.0, "Hf": 0.23, "Nb": 0.36, "Sr": 0.02}, "threshold_shift_V": -0.889, "largest_force_left_eV_per_angstrom": 0.076, "dopants": {"Nb": {"effective_coordination_number": 3.98, "oxygen_bond_angstrom": 1.892, "share_of_its_oxygens_on_Si": 0.1, "share_of_its_oxygens_on_Hf": 0.6}, "Sr": {"effective_coordination_number": 4.97, "oxygen_bond_angstrom": 2.543, "share_of_its_oxygens_on_Si": 0.57, "share_of_its_oxygens_on_Hf": 0.43}}, "Si_O_Si_bridges": 42, "oxygens_on_one_Si": 12, "O_O_bonds": 0}, "structure_from_the_learned_potentials": {"cell_angstrom": [10.5, 10.5, 29.0], "elements": "O O O O O O O O Si O Si O O O Si O Si O O Si O Si O O Si Si Si O O O Si O O O Si O Si O O O Si O O O O O O O O Si Si Si Si O Si O O O O Si O O Si O Si O Si O O O Si Si Hf O O Hf Hf O O O O Hf O O O O O Hf O Hf O O O O Hf O O Hf O Hf O Hf O O O O O O Hf O O O O Hf Hf Hf O Hf O O Hf O O O Hf O Hf O O O Hf Hf O O Hf O Hf O O O Hf O Hf O Nb Nb O Sr O O Sr O Sr O O Sr O Sr O O Sr O O", "tags": "0010101011011011001010000001111001010101011010001010001011110011101010112121222212122121111211212112121222112222121121221121221221221121111212111111111111111111111", "positions_angstrom": [[5.346, 7.885, 5.358], [6.791, 5.822, 5.759], [9.371, 0.358, 12.428], [0.037, 2.566, 6.574], [5.89, 5.826, 11.942], [3.437, 4.273, 7.993], [8.599, 5.684, 11.88], [1.665, 0.792, 5.606], [3.903, 9.012, 11.176], [6.158, 0.584, 10.121], [1.586, 2.216, 6.368], [7.287, 4.817, 9.816], [0.374, 9.425, 10.758], [2.336, 8.826, 7.104], [7.19, 10.226, 9.182], [1.983, 3.258, 10.098], [7.77, 0.373, 6.206], [4.191, 5.452, 5.734], [7.226, 3.494, 12.162], [1.474, 7.513, 7.581], [4.949, 2.087, 11.922], [8.383, 5.905, 6.028], [7.542, 0.557, 7.802], [5.347, 9.317, 7.554], [9.937, 8.491, 5.818], [5.214, 8.133, 8.669], [2.143, 9.734, 5.743], [0.156, 4.046, 11.834], [5.002, 8.814, 12.278], [4.108, 8.185, 9.782], [9.821, 0.215, 10.899], [5.153, 6.782, 7.754], [8.458, 3.424, 7.893], [1.475, 2.042, 12.646], [2.932, 2.97, 8.808], [5.243, 3.59, 16.552], [5.375, 6.476, 6.156], [4.208, 5.837, 17.94], [8.534, 5.994, 7.653], [3.65, 0.09, 10.807], [9.028, 3.075, 6.395], [6.756, 1.467, 13.778], [9.887, 5.064, 9.605], [8.937, 9.77, 5.907], [0.411, 6.754, 11.408], [9.098, 7.178, 5.281], [3.725, 9.862, 5.302], [1.899, 6.135, 6.801], [8.576, 10.241, 10.004], [8.52, 4.809, 8.763], [6.07, 4.303, 15.341], [2.922, 4.879, 6.562], [5.168, 9.394, 5.926], [10.449, 7.977, 7.272], [3.477, 6.636, 16.678], [0.84, 8.941, 5.039], [6.683, 8.645, 9.33], [0.028, 1.613, 10.449], [7.195, 9.034, 17.86], [0.979, 2.701, 11.286], [6.382, 10.398, 5.493], [2.355, 1.893, 7.754], [1.152, 7.99, 10.671], [4.279, 2.272, 9.388], [6.056, 2.654, 12.957], [8.192, 1.866, 5.698], [4.749, 1.277, 10.543], [2.261, 3.598, 5.77], [1.554, 7.461, 9.2], [8.988, 4.465, 5.543], [10.032, 5.402, 11.188], [7.135, 5.023, 11.455], [3.953, 2.426, 23.536], [1.582, 7.656, 20.293], [2.664, 4.18, 23.906], [6.563, 7.605, 16.57], [1.288, 4.178, 22.436], [0.166, 9.429, 22.14], [7.945, 5.922, 21.946], [7.94, 9.423, 21.945], [9.376, 7.837, 19.754], [3.95, 9.426, 23.537], [7.093, 8.982, 15.192], [5.419, 5.927, 22.138], [5.104, 7.676, 23.957], [2.193, 7.658, 16.939], [2.692, 9.427, 21.954], [8.286, 2.172, 19.76], [2.908, 9.225, 14.607], [8.827, 5.258, 16.524], [3.179, 5.63, 15.468], [7.91, 7.675, 23.898], [6.948, 0.616, 20.329], [1.646, 5.786, 18.481], [1.287, 7.679, 22.438], [1.555, 4.073, 20.359], [2.659, 0.677, 23.908], [3.183, 9.437, 19.976], [4.186, 0.131, 16.786], [3.956, 5.926, 23.534], [9.234, 4.118, 19.996], [6.539, 4.178, 22.431], [1.91, 9.544, 18.449], [10.35, 7.679, 23.961], [5.106, 4.177, 23.959], [2.662, 7.68, 23.909], [4.072, 0.699, 19.782], [4.098, 4.016, 19.694], [9.198, 9.426, 23.529], [2.696, 5.93, 21.953], [0.168, 2.429, 22.14], [5.414, 9.429, 22.141], [6.692, 4.515, 20.274], [9.2, 2.428, 23.53], [7.882, 9.323, 19.769], [0.493, 0.67, 18.311], [5.102, 0.678, 23.961], [2.932, 2.314, 19.905], [7.908, 0.679, 23.894], [10.349, 0.678, 23.958], [3.103, 5.965, 19.831], [10.065, 8.971, 14.418], [7.911, 4.18, 23.907], [6.885, 7.585, 20.331], [6.532, 0.678, 22.429], [7.942, 2.436, 21.946], [0.565, 7.614, 18.548], [0.171, 5.93, 22.145], [10.353, 4.176, 23.96], [1.425, 0.822, 20.242], [1.285, 0.678, 22.436], [9.2, 5.926, 23.532], [9.807, 2.362, 18.291], [1.389, 0.516, 16.296], [6.534, 7.678, 22.428], [7.145, 5.745, 17.911], [5.728, 4.272, 18.511], [4.094, 7.718, 19.822], [6.924, 2.628, 18.386], [2.694, 2.424, 21.954], [8.191, 6.006, 19.857], [5.416, 2.429, 22.14], [0.339, 4.1, 18.7], [9.7, 5.889, 18.284], [9.055, 9.272, 15.836], [2.74, 9.645, 16.36], [1.865, 2.529, 18.189], [1.298, 10.208, 13.255], [5.332, 3.699, 13.997], [7.668, 3.875, 15.465], [7.171, 9.706, 12.822], [8.781, 0.599, 15.794], [9.112, 2.324, 13.982], [10.161, 9.166, 17.433], [8.629, 7.126, 16.032], [4.438, 6.778, 13.593], [2.454, 8.343, 11.631], [2.473, 3.377, 15.918], [0.033, 4.274, 16.412], [4.58, 7.827, 16.309], [6.404, 1.006, 16.525], [9.307, 0.298, 19.458], [6.118, 5.914, 15.324]]}, "structure_after_r2SCAN": {"cell_angstrom": [10.5, 10.5, 29.0], "elements": "O O O O O O O O Si O Si O O O Si O Si O O Si O Si O O Si Si Si O O O Si O O O Si O Si O O O Si O O O O O O O O Si Si Si Si O Si O O O O Si O O Si O Si O Si O O O Si Si Hf O O Hf Hf O O O O Hf O O O O O Hf O Hf O O O O Hf O O Hf O Hf O Hf O O O O O O Hf O O O O Hf Hf Hf O Hf O O Hf O O O Hf O Hf O O O Hf Hf O O Hf O Hf O O O Hf O Hf O Nb Nb O Sr O O Sr O Sr O O Sr O Sr O O Sr O O", "tags": "0010101011011011001010000001111001010101011010001010001011110011101010112121222212122121111211212112121222112222121121221121221221221121111212111111111111111111111", "positions_angstrom": [[5.346, 7.885, 5.358], [6.791, 5.822, 5.759], [9.501, 0.225, 12.412], [0.037, 2.566, 6.574], [5.952, 5.779, 11.944], [3.437, 4.273, 7.993], [8.637, 5.59, 11.874], [1.665, 0.792, 5.606], [3.905, 8.974, 11.155], [6.132, 0.536, 10.061], [1.586, 2.216, 6.368], [7.281, 4.848, 9.784], [0.348, 9.252, 10.689], [2.336, 8.826, 7.104], [7.203, 10.202, 9.172], [1.991, 3.242, 10.102], [7.77, 0.373, 6.206], [4.191, 5.452, 5.734], [7.259, 3.383, 11.998], [1.474, 7.513, 7.581], [4.971, 1.962, 11.913], [8.383, 5.905, 6.028], [7.542, 0.557, 7.802], [5.347, 9.317, 7.554], [9.937, 8.491, 5.818], [5.214, 8.133, 8.669], [2.143, 9.734, 5.743], [0.127, 3.888, 11.812], [5.056, 8.785, 12.201], [4.092, 8.163, 9.752], [9.891, 0.093, 10.875], [5.153, 6.782, 7.754], [8.458, 3.424, 7.893], [1.568, 1.976, 12.647], [2.932, 2.97, 8.808], [5.502, 3.323, 16.442], [5.375, 6.476, 6.156], [4.581, 5.626, 17.778], [8.534, 5.994, 7.653], [3.617, 0.043, 10.771], [9.028, 3.075, 6.395], [6.939, 1.307, 13.617], [9.899, 4.999, 9.593], [8.937, 9.77, 5.907], [0.501, 6.591, 11.406], [9.098, 7.178, 5.281], [3.725, 9.862, 5.302], [1.899, 6.135, 6.801], [8.578, 10.23, 10.014], [8.52, 4.809, 8.763], [6.257, 4.091, 15.222], [2.922, 4.879, 6.562], [5.168, 9.394, 5.926], [10.449, 7.977, 7.272], [3.741, 6.344, 16.54], [0.84, 8.941, 5.039], [6.699, 8.617, 9.31], [0.159, 1.46, 10.428], [7.517, 8.775, 17.682], [1.031, 2.596, 11.277], [6.382, 10.398, 5.493], [2.355, 1.893, 7.754], [1.182, 7.861, 10.67], [4.268, 2.252, 9.389], [6.181, 2.491, 12.849], [8.192, 1.866, 5.698], [4.734, 1.216, 10.512], [2.261, 3.598, 5.77], [1.576, 7.371, 9.183], [8.988, 4.465, 5.543], [10.062, 5.281, 11.184], [7.166, 4.954, 11.429], [4.344, 2.134, 23.329], [1.935, 7.372, 20.065], [3.055, 3.887, 23.699], [6.782, 7.342, 16.437], [1.678, 3.885, 22.23], [0.556, 9.136, 21.933], [8.336, 5.629, 21.739], [8.33, 9.13, 21.738], [9.725, 7.544, 19.547], [4.341, 9.134, 23.33], [7.291, 8.701, 15.052], [5.809, 5.634, 21.932], [5.495, 7.384, 23.75], [2.445, 7.353, 16.757], [3.082, 9.134, 21.747], [8.642, 1.89, 19.556], [3.034, 8.831, 14.391], [9.102, 5.002, 16.335], [3.438, 5.325, 15.348], [8.3, 7.382, 23.691], [7.324, 0.334, 20.119], [2.006, 5.474, 18.273], [1.678, 7.386, 22.231], [1.889, 3.756, 20.144], [3.05, 0.384, 23.701], [3.517, 9.206, 19.758], [4.471, -0.11, 16.391], [4.346, 5.634, 23.327], [9.599, 3.837, 19.778], [6.93, 3.885, 22.224], [2.276, 9.294, 18.19], [10.741, 7.386, 23.754], [5.497, 3.884, 23.752], [3.052, 7.387, 23.703], [4.433, 0.444, 19.502], [4.433, 3.753, 19.512], [9.589, 9.134, 23.322], [3.086, 5.638, 21.746], [0.559, 2.136, 21.933], [5.805, 9.136, 21.934], [7.069, 4.204, 20.092], [9.591, 2.135, 23.323], [8.253, 9.043, 19.576], [0.838, 0.38, 18.086], [5.492, 0.385, 23.754], [3.274, 2.046, 19.683], [8.299, 0.386, 23.687], [10.739, 0.385, 23.751], [3.453, 5.724, 19.634], [10.21, 8.656, 14.198], [8.302, 3.887, 23.7], [7.25, 7.294, 20.126], [6.922, 0.386, 22.222], [8.333, 2.143, 21.739], [0.897, 7.305, 18.33], [0.562, 5.637, 21.938], [10.744, 3.883, 23.753], [1.816, 0.506, 20.031], [1.676, 0.385, 22.229], [9.591, 5.633, 23.325], [10.148, 2.066, 18.086], [1.667, 0.215, 16.017], [6.925, 7.386, 22.221], [7.472, 5.462, 17.75], [6.074, 3.993, 18.357], [4.431, 7.489, 19.606], [7.278, 2.359, 18.196], [3.084, 2.132, 21.747], [8.551, 5.729, 19.658], [5.806, 2.136, 21.934], [0.682, 3.804, 18.485], [10.048, 5.604, 18.065], [9.286, 8.966, 15.673], [3.037, 9.335, 16.137], [2.195, 2.229, 17.956], [1.392, 10.104, 13.299], [5.467, 3.502, 13.915], [7.865, 3.678, 15.294], [7.299, 9.523, 12.744], [9.027, 0.304, 15.622], [9.326, 2.153, 13.953], [10.486, 8.854, 17.209], [8.852, 6.861, 15.86], [4.508, 6.726, 13.545], [2.474, 8.272, 11.608], [2.72, 3.051, 15.61], [0.267, 3.964, 16.144], [4.78, 7.605, 16.136], [6.682, 0.743, 16.395], [9.683, 0.001, 19.25], [6.296, 5.697, 15.211]]}, "run_times": ["melt and quench of 2 cells with the learned potential PET-MAD, 64 runs (163 atoms): 3,030 to 8,620 s each on 4 vCPUs (AMD EPYC, Intel Xeon).", "r²SCAN relaxation, 128 runs (163 atoms): 146 to 1,236 s each on 16 vCPUs (AMD EPYC, Intel Xeon).", "HSE06 single point, 4 runs (163 atoms): 432 to 804 s each on 16 vCPUs (AMD EPYC)."]}